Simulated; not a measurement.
{"material": "amorphous As₄₁Ge₂₉Te₃₀", "nominal_atomic_percent": {"As": 41.0, "Ge": 29.0, "Te": 30.0}, "how_its_cells_were_made": "A learned potential (a NEP) cooled 6 melts of about 100 atoms (starting temperature 1200 K) at 0.7 K/ps, under 0.3 GPa, and another, PET-MAD, annealed them. VASP, in r²SCAN+rVV10 without spin, then relaxed each glass's atoms and volume at 0 K. The melts were cooled under a load, which was chosen to bring six trial glasses near their measured densities. So fast a quench leaves more disorder than a real glass has, and the composition may really crystallise or unmix.", "cell": "Number 1 of 6. One cell's values scatter about the glass's.", "atoms_in_the_cell": {"As": 40, "Ge": 28, "Te": 29}, "structure": {"method": "A learned potential's quench, last relaxed in r²SCAN+rVV10 by our DFT code.", "cubic_cell_side_angstrom": 14.113, "positions_angstrom": {"As": [[0.66, 2.96, 8.7], [8.66, 5.28, 8.6], [0.0, 3.34, 4.53], [13.81, 2.12, 11.89], [10.86, 12.7, 12.29], [8.04, 0.03, 7.12], [4.43, 9.99, 0.72], [5.57, 10.57, 4.6], [12.72, 12.8, 9.07], [4.52, 5.42, 3.02], [9.53, 8.1, 10.18], [6.36, 10.52, 11.51], [1.33, 0.96, 7.18], [12.08, 0.32, 5.9], [3.03, 3.21, 9.43], [9.62, 12.3, 10.12], [0.58, 2.82, 0.04], [11.96, 0.95, 8.26], [3.98, 2.32, 0.48], [9.07, 5.81, 10.95], [13.52, 7.23, 0.34], [7.07, 3.42, 8.84], [8.03, 11.75, 0.69], [2.89, 4.25, 1.66], [2.39, 8.93, 12.39], [5.27, 2.11, 4.19], [13.4, 5.42, 3.39], [2.75, 11.75, 9.45], [11.55, 1.07, 12.08], [12.59, 7.77, 10.94], [1.41, 6.74, 3.66], [3.85, 8.81, 4.49], [11.12, 1.4, 0.41], [8.92, 11.53, 4.64], [3.9, 4.01, 5.08], [5.47, 5.15, 6.63], [8.75, 13.59, 13.34], [7.48, 8.69, 2.54], [1.99, 9.85, 0.55], [2.23, 9.65, 8.18]], "Ge": [[3.77, 5.36, 8.38], [7.49, 12.76, 11.42], [2.07, 10.09, 5.69], [1.24, 10.73, 11.17], [5.32, 7.59, 6.12], [7.44, 7.58, 4.72], [7.62, 7.77, 8.45], [13.46, 5.77, 9.71], [3.05, 5.98, 14.07], [0.99, 13.47, 9.06], [4.65, 11.56, 2.55], [1.61, 7.53, 1.32], [3.18, 1.66, 2.81], [4.62, 8.96, 8.16], [1.2, 0.16, 11.42], [13.26, 4.76, 0.97], [11.48, 9.24, 0.4], [9.65, 12.29, 2.46], [2.16, 12.61, 5.54], [0.47, 7.38, 12.28], [10.9, 10.09, 4.97], [8.79, 6.71, 1.6], [6.34, 3.81, 2.74], [5.24, 7.95, 1.85], [10.77, 3.78, 8.34], [0.31, 4.48, 6.74], [9.66, 0.29, 8.92], [9.76, 13.69, 5.39]], "Te": [[8.62, 2.08, 10.54], [6.2, 13.39, 1.61], [4.71, 12.49, 6.19], [1.81, 5.12, 11.92], [11.46, 4.53, 11.06], [11.59, 2.94, 5.11], [5.72, 0.61, 11.1], [13.48, 1.08, 1.51], [8.0, 2.55, 6.56], [3.52, 13.62, 12.5], [12.08, 11.61, 1.68], [13.47, 9.77, 9.6], [2.46, 12.94, 2.86], [10.75, 3.99, 0.67], [0.03, 8.79, 4.62], [9.5, 0.74, 3.06], [1.76, 6.58, 7.33], [3.88, 1.6, 7.49], [8.39, 5.11, 3.88], [10.83, 8.11, 2.73], [4.88, 7.1, 10.04], [0.23, 12.36, 12.93], [6.54, 2.9, 0.34], [12.23, 5.88, 7.3], [12.59, 11.54, 6.72], [9.49, 8.1, 6.27], [6.61, 10.6, 8.9], [5.51, 6.69, 13.68], [8.58, 9.29, 12.34]]}}, "density": {"method": "The volume that VASP's r²SCAN+rVV10 gave after the learned potential's quench.", "known_error": "It was about 4% under the measured density in 32 chalcogenide glasses and films.", "g_per_cm3": 5.16}, "thermal_conductivity": {"method": "Calculated by the harmonic theory of Allen and Feldman, in r²SCAN+rVV10 without spin, by our plane-wave PAW DFT code. That relaxed the cell's atoms again at its volume, to 0.003 eV/Å, and found its force constants by perturbation theory, at 300 eV and Γ. They were interpolated to 4×4×4 wavevectors. The long-ranged forces of the Born charges are left out in this cell, where the filled and empty levels at that k-point, which may be a defect's, lie within 0.5 eV, and the levels there are smeared by 0.05 eV. A mode's diffusivity sums its couplings to the others by the heat flux, and we gave that sum's delta function a Gaussian's standard deviation of 0.41 meV, which is four spacings of the lower half of the modes. The modes have Bose–Einstein statistics, and the structure is frozen at every temperature. Anharmonicity, the long free paths of sound waves, any electrons' heat and a film's interfaces are left out.", "known_error": "It usually reads low, and it failed its check on changes. For about 35 chalcogenide glasses and films at room temperature, it gave a median of about 0.75 of the measured value, and 0.6 to 1.15 for eight in ten. Most bulk selenides read about 0.7, as did Ge₂Sb₂Te₅, the best-measured film, while one laboratory's films and two Te-rich glasses mostly read high. It followed the changes among bulk Ge–Ga–Se glasses, but among like tellurides it did worse than assuming none. Other temperatures are unchecked, and many such glasses soften or crystallise below 600 K.", "at_300_k_w_per_m_k": 0.161, "along_x_y_and_z_at_300_k_w_per_m_k": [0.143, 0.185, 0.156], "by_temperature_w_per_m_k": {"100 K": 0.147, "150 K": 0.155, "200 K": 0.159, "250 K": 0.16, "300 K": 0.161, "400 K": 0.162, "500 K": 0.163, "600 K": 0.163}}, "run_times": ["r²SCAN+rVV10 relaxation, perturbation theory and Allen–Feldman sums in our DFT code (97 atoms): 819 s on 16 vCPUs (AMD EPYC)."]}